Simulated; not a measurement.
{"series": "the reactions of one O vacancy (at O243, a vacancy of O) in a stack of Al₂O₃ on Si(001), by the reagent", "what_changes": "the reagent", "about": "These values are gathered from the members' own records, and the series may have further members that aren't given here. A pair of members is compared in the methods that have both. The methods disagree on it if two put it in opposite orders, each by more than any stated margin, and it's otherwise too close to tell if one is within that margin. Signs are counted likewise. A percentage is null where the mean size is within the margin. Agreement between methods doesn't show that they're right.", "quantities": [{"quantity": "the barrier from the start, in eV", "methods_and_checks": [{"for": ["H that leaves"], "about": "Plane-wave PAW DFT, with waves that fade out about a cutoff of 510 eV and end at 561, the one k-point (¼, ¼, ¼) and 0.01 eV of Gaussian smearing. A learned potential proposed each route, and r²SCAN and HSE06 each relaxed its ends and its elastic band, unless a member's note says otherwise. The other hybrids are single points on HSE06's path, and the other functionals on r²SCAN's. Each member has its own lowest route, so the partner atoms can differ, as well as what the series changes. A route has a start and an end. Each is this route's own local minimum, with the reactants or the products side by side, and their lowest form can lie well under it. Against 10 measured activation energies of H₂'s reaction with dangling bonds and of the H's loss, with zero-point terms, HSE06 was 0.35 eV off on average (16% of their size). That missed our marks, but beat predicting no change between like cases. The others' mean misses were: HISS 0.36 eV (17%), r²SCAN 0.39 eV (18%). At the Si and Ge of a channel, its barriers counted from H₂ in the gas were on average 0.33 eV too low (21%), and its energies to free an H atom 0.48 eV too high (18%). Some of the measured barriers count from H₂ dissolved in the oxide, which could move that first error by 0.1 eV (6%) either way. Those are all in Si, SiGe, SiC or SiO₂, and no other material's, passivant's or step's energy was checked. On Al₂O₃ on Si(001): The disorder of so small a cell leaves a built-in field of about 0.7 V/nm in the film, in HSE06, which shifts its levels with depth."}, {"for": ["H₂"], "about": "Plane-wave PAW DFT, with waves that fade out about a cutoff of 510 eV and end at 561, the one k-point (¼, ¼, ¼) and 0.01 eV of Gaussian smearing. A learned potential proposed each route, and r²SCAN and HSE06 each relaxed its ends and its elastic band, unless a member's note says otherwise. The other hybrids are single points on HSE06's path, and the other functionals on r²SCAN's. Each member has its own lowest route, so the partner atoms can differ, as well as what the series changes. A route has a start and an end. Each is this route's own local minimum, with the reactants or the products side by side, and their lowest form can lie well under it. A site alone was relaxed once from the clean stack's structure, with no search for lower forms. Against 10 measured activation energies of H₂'s reaction with dangling bonds and of the H's loss, with zero-point terms, HSE06 was 0.35 eV off on average (16% of their size). That missed our marks, but beat predicting no change between like cases. The others' mean misses were: HISS 0.36 eV (17%), r²SCAN 0.39 eV (18%). At the Si and Ge of a channel, its barriers counted from H₂ in the gas were on average 0.33 eV too low (21%), and its energies to free an H atom 0.48 eV too high (18%). Some of the measured barriers count from H₂ dissolved in the oxide, which could move that first error by 0.1 eV (6%) either way. Those are all in Si, SiGe, SiC or SiO₂, and no other material's, passivant's or step's energy was checked. On Al₂O₃ on Si(001): The disorder of so small a cell leaves a built-in field of about 0.7 V/nm in the film, in HSE06, which shifts its levels with depth."}], "members": [{"member": "H that leaves", "note": "The step is H in the O vacancy → the vacancy + H on a nearby anion, in a cell of charge +1. The two paths differ in whether Al132–O186, O138–Al244 and Al168–O186 change, so some of the functionals' spread may come from that.", "HSE06": 2.31, "HISS": 2.57, "r²SCAN": 2.37}, {"member": "H₂", "note": "The step is the O vacancy + H₂ → 2 H on its cations. In r²SCAN another route's start, with the reactants placed otherwise, lies 0.64 eV under this one's, so the barrier from there is that much higher.", "HSE06": 0.21, "HISS": 0.28, "r²SCAN": 0.13, "r²SCAN+rVV10": 0.14, "RPBE": 0.16}], "agreement": {"margin": 0.05, "all methods": {"on_each_member's_sign": {"agree": 2, "disagree": 0}, "on_each_pair's_order": {"agree": 1, "disagree": 0}}, "HISS against HSE06": {"on_each_member's_sign": {"agree": 2, "disagree": 0}, "on_each_pair's_order": {"agree": 1, "disagree": 0}, "mean_difference": 0.165, "mean_absolute_difference_as_percent_of_the_mean_size": 13.1, "mean_absolute_difference_in_changes_between_members_as_percent_of_their_mean_size": 9.0}, "r²SCAN against HSE06": {"on_each_member's_sign": {"agree": 2, "disagree": 0}, "on_each_pair's_order": {"agree": 1, "disagree": 0}, "mean_difference": -0.01, "mean_absolute_difference_as_percent_of_the_mean_size": 5.6, "mean_absolute_difference_in_changes_between_members_as_percent_of_their_mean_size": 6.7}}}, {"quantity": "the reverse barrier, in eV", "methods_and_checks": [{"for": ["H that leaves"], "about": "Plane-wave PAW DFT, with waves that fade out about a cutoff of 510 eV and end at 561, the one k-point (¼, ¼, ¼) and 0.01 eV of Gaussian smearing. A learned potential proposed each route, and r²SCAN and HSE06 each relaxed its ends and its elastic band, unless a member's note says otherwise. The other hybrids are single points on HSE06's path, and the other functionals on r²SCAN's. Each member has its own lowest route, so the partner atoms can differ, as well as what the series changes. A route has a start and an end. Each is this route's own local minimum, with the reactants or the products side by side, and their lowest form can lie well under it. Against 10 measured activation energies of H₂'s reaction with dangling bonds and of the H's loss, with zero-point terms, HSE06 was 0.35 eV off on average (16% of their size). That missed our marks, but beat predicting no change between like cases. The others' mean misses were: HISS 0.36 eV (17%), r²SCAN 0.39 eV (18%). At the Si and Ge of a channel, its barriers counted from H₂ in the gas were on average 0.33 eV too low (21%), and its energies to free an H atom 0.48 eV too high (18%). Some of the measured barriers count from H₂ dissolved in the oxide, which could move that first error by 0.1 eV (6%) either way. Those are all in Si, SiGe, SiC or SiO₂, and no other material's, passivant's or step's energy was checked. On Al₂O₃ on Si(001): The disorder of so small a cell leaves a built-in field of about 0.7 V/nm in the film, in HSE06, which shifts its levels with depth."}, {"for": ["H₂"], "about": "Plane-wave PAW DFT, with waves that fade out about a cutoff of 510 eV and end at 561, the one k-point (¼, ¼, ¼) and 0.01 eV of Gaussian smearing. A learned potential proposed each route, and r²SCAN and HSE06 each relaxed its ends and its elastic band, unless a member's note says otherwise. The other hybrids are single points on HSE06's path, and the other functionals on r²SCAN's. Each member has its own lowest route, so the partner atoms can differ, as well as what the series changes. A route has a start and an end. Each is this route's own local minimum, with the reactants or the products side by side, and their lowest form can lie well under it. A site alone was relaxed once from the clean stack's structure, with no search for lower forms. Against 10 measured activation energies of H₂'s reaction with dangling bonds and of the H's loss, with zero-point terms, HSE06 was 0.35 eV off on average (16% of their size). That missed our marks, but beat predicting no change between like cases. The others' mean misses were: HISS 0.36 eV (17%), r²SCAN 0.39 eV (18%). At the Si and Ge of a channel, its barriers counted from H₂ in the gas were on average 0.33 eV too low (21%), and its energies to free an H atom 0.48 eV too high (18%). Some of the measured barriers count from H₂ dissolved in the oxide, which could move that first error by 0.1 eV (6%) either way. Those are all in Si, SiGe, SiC or SiO₂, and no other material's, passivant's or step's energy was checked. On Al₂O₃ on Si(001): The disorder of so small a cell leaves a built-in field of about 0.7 V/nm in the film, in HSE06, which shifts its levels with depth."}], "members": [{"member": "H that leaves", "note": "The step is H in the O vacancy → the vacancy + H on a nearby anion, in a cell of charge +1. The two paths differ in whether Al132–O186, O138–Al244 and Al168–O186 change, so some of the functionals' spread may come from that.", "HSE06": 0.35, "HISS": 0.42, "r²SCAN": 0.21}, {"member": "H₂", "note": "The step is the O vacancy + H₂ → 2 H on its cations. In r²SCAN another route's start, with the reactants placed otherwise, lies 0.64 eV under this one's, so the barrier from there is that much higher.", "HSE06": 1.96, "HISS": 2.16, "r²SCAN": 2.0, "r²SCAN+rVV10": 2.0, "RPBE": 1.84}], "agreement": {"margin": 0.05, "all methods": {"on_each_member's_sign": {"agree": 2, "disagree": 0}, "on_each_pair's_order": {"agree": 1, "disagree": 0}}, "HISS against HSE06": {"on_each_member's_sign": {"agree": 2, "disagree": 0}, "on_each_pair's_order": {"agree": 1, "disagree": 0}, "mean_difference": 0.135, "mean_absolute_difference_as_percent_of_the_mean_size": 11.7, "mean_absolute_difference_in_changes_between_members_as_percent_of_their_mean_size": 8.1}, "r²SCAN against HSE06": {"on_each_member's_sign": {"agree": 2, "disagree": 0}, "on_each_pair's_order": {"agree": 1, "disagree": 0}, "mean_difference": -0.05, "mean_absolute_difference_as_percent_of_the_mean_size": 7.8, "mean_absolute_difference_in_changes_between_members_as_percent_of_their_mean_size": 11.2}}}, {"quantity": "the reaction energy, in eV", "methods_and_checks": [{"for": ["H that leaves"], "about": "Plane-wave PAW DFT, with waves that fade out about a cutoff of 510 eV and end at 561, the one k-point (¼, ¼, ¼) and 0.01 eV of Gaussian smearing. A learned potential proposed each route, and r²SCAN and HSE06 each relaxed its ends and its elastic band, unless a member's note says otherwise. The other hybrids are single points on HSE06's path, and the other functionals on r²SCAN's. Each member has its own lowest route, so the partner atoms can differ, as well as what the series changes. A route has a start and an end. Each is this route's own local minimum, with the reactants or the products side by side, and their lowest form can lie well under it. Against 10 measured activation energies of H₂'s reaction with dangling bonds and of the H's loss, with zero-point terms, HSE06 was 0.35 eV off on average (16% of their size). That missed our marks, but beat predicting no change between like cases. The others' mean misses were: HISS 0.36 eV (17%), r²SCAN 0.39 eV (18%). At the Si and Ge of a channel, its barriers counted from H₂ in the gas were on average 0.33 eV too low (21%), and its energies to free an H atom 0.48 eV too high (18%). Some of the measured barriers count from H₂ dissolved in the oxide, which could move that first error by 0.1 eV (6%) either way. Those are all in Si, SiGe, SiC or SiO₂, and no other material's, passivant's or step's energy was checked. On Al₂O₃ on Si(001): The disorder of so small a cell leaves a built-in field of about 0.7 V/nm in the film, in HSE06, which shifts its levels with depth."}, {"for": ["H₂"], "about": "Plane-wave PAW DFT, with waves that fade out about a cutoff of 510 eV and end at 561, the one k-point (¼, ¼, ¼) and 0.01 eV of Gaussian smearing. A learned potential proposed each route, and r²SCAN and HSE06 each relaxed its ends and its elastic band, unless a member's note says otherwise. The other hybrids are single points on HSE06's path, and the other functionals on r²SCAN's. Each member has its own lowest route, so the partner atoms can differ, as well as what the series changes. A route has a start and an end. Each is this route's own local minimum, with the reactants or the products side by side, and their lowest form can lie well under it. A site alone was relaxed once from the clean stack's structure, with no search for lower forms. Against 10 measured activation energies of H₂'s reaction with dangling bonds and of the H's loss, with zero-point terms, HSE06 was 0.35 eV off on average (16% of their size). That missed our marks, but beat predicting no change between like cases. The others' mean misses were: HISS 0.36 eV (17%), r²SCAN 0.39 eV (18%). At the Si and Ge of a channel, its barriers counted from H₂ in the gas were on average 0.33 eV too low (21%), and its energies to free an H atom 0.48 eV too high (18%). Some of the measured barriers count from H₂ dissolved in the oxide, which could move that first error by 0.1 eV (6%) either way. Those are all in Si, SiGe, SiC or SiO₂, and no other material's, passivant's or step's energy was checked. On Al₂O₃ on Si(001): The disorder of so small a cell leaves a built-in field of about 0.7 V/nm in the film, in HSE06, which shifts its levels with depth."}], "members": [{"member": "H that leaves", "note": "The step is H in the O vacancy → the vacancy + H on a nearby anion, in a cell of charge +1. The two paths differ in whether Al132–O186, O138–Al244 and Al168–O186 change, so some of the functionals' spread may come from that.", "HSE06": 1.96, "HISS": 2.15, "r²SCAN": 2.16}, {"member": "H₂", "note": "The step is the O vacancy + H₂ → 2 H on its cations. In r²SCAN another route's start, with the reactants placed otherwise, lies 0.64 eV under this one's, so the barrier from there is that much higher.", "HSE06": -1.75, "HISS": -1.87, "r²SCAN": -1.87, "r²SCAN+rVV10": -1.86, "RPBE": -1.68}], "agreement": {"margin": 0.05, "all methods": {"on_each_member's_sign": {"agree": 2, "disagree": 0}, "on_each_pair's_order": {"agree": 1, "disagree": 0}}, "HISS against HSE06": {"on_each_member's_sign": {"agree": 2, "disagree": 0}, "on_each_pair's_order": {"agree": 1, "disagree": 0}, "mean_difference": 0.035, "mean_absolute_difference_as_percent_of_the_mean_size": 8.4, "mean_absolute_difference_in_changes_between_members_as_percent_of_their_mean_size": 8.4}, "r²SCAN against HSE06": {"on_each_member's_sign": {"agree": 2, "disagree": 0}, "on_each_pair's_order": {"agree": 1, "disagree": 0}, "mean_difference": 0.04, "mean_absolute_difference_as_percent_of_the_mean_size": 8.6, "mean_absolute_difference_in_changes_between_members_as_percent_of_their_mean_size": 8.6}}}]}